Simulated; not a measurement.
{"fragment": "Ir(acac)3", "formula": "IrC15H21O6", "covered_by": "acac*, 2 in the cell, or 1.2 a nm²", "abbreviations": {"acac": "acetylacetonate, C5H7O2"}, "face": "Ir(111)", "about": "Part of a network of reactions for the thermal atomic layer deposition of Ir on itself. The slab was cut from the crystal at rev-vdW-DF2's lattice (a = 3.859 Å), and is 11.1 Å thick, with its lowest 67% of atoms held. In rev-vdW-DF2's tests of this slab with Cl, CO and an adatom, a finer k-mesh than the energies' moved an energy of adsorption by up to 0.02 eV (1.0%), a wider cell (where the site was the same) by 0.05 eV (2.3%), and more held layers by 0.06 eV (2.9%), where the percentages are of those energies' mean size.", "method": "Plane-wave PAW DFT in our DFT code. rev-vdW-DF2 made the structures and vibrations, from starts that learned potentials proposed, and r²SCAN+rVV10, optB88-vdW and RPBE are single points on those structures. optB88-vdW is close kin to rev-vdW-DF2, so their agreement shows little. RPBE has no dispersion, so it binds large fragments too weakly, to the slab and to each other. A star marks what is adsorbed. Energies are electronic, with no zero-point energy unless they say so. PET-MAD ran with D3 dispersion. The slab is Ir150, with its lowest 100 atoms held, in a cell of 1.61 nm² by 35 Å, with a dipole correction. Its k-mesh is 2×2 shifted for structures and 3×3 shifted for energies, which are extrapolated from a Gaussian smearing of 0.2 eV. Each energy had a search for lower electronic states. rev-vdW-DF2's also tested for a magnet, and the other methods have spin only where it found one. In a bond or a structure the slab's atoms are marked (s) and the layer's (l), and z is from the slab's highest atom under the layer alone. Atoms count as bonded within 1.22 times the sum of their covalent radii plus 0.1 Å, and hollows of different stacking aren't told apart. Wavenumbers are with the slab held still, so by the reduced mass the stretch of a bond to one of its atoms is too low, by up to about half where that atom is much the lighter. The layer is held still too, so the stretch of a heavy atom's bond to one of its light atoms can be several times too low. The layer's copies are spectators, and whatever the equation names is added to them. Every structure has that same count, which stay whole on the slab but are arranged anew, and its energy is taken against the layer alone, as its own search arranged it, which needn't be the lowest way. What is added can squeeze the spectators into the rest of a small cell, which can cost more than on a wide face at this coverage. Only a metal atom that is added, bare or in a complex, may bond to spectators, and not if one of its ligands is their like. Any other bond to one counts as another species, and so as another step. Whether such a layer would form, or last at a process's temperature, isn't tested here.", "the_layer_alone_in_rev-vdW-DF2": {"copies_by_their_bonds": {"C to 1 Ir (×2); O to 1 Ir (×2)": 2}}, "known_errors": ["Against 9 binding energies of H, O and small molecules on Ru, Rh and Ir, derived from measurements, the mean absolute error was 0.33 eV (29% of the mean size) in rev-vdW-DF2, 0.49 (43%) in r²SCAN+rVV10, 0.33 (29%) in optB88-vdW and 0.29 (25%) in RPBE. In rev-vdW-DF2, all of them were too strong. RPBE's error is mostly that of NH₃ and two alkanes, which it binds too weakly or not at all. In rev-vdW-DF2, 7 differences between them of over 0.2 eV (0.61 on average) were 25% off, and 100% had the right sign. So rev-vdW-DF2 missed our pass mark (0.2 eV and 25%, with differences under 50% off and 85% right in sign). Trends between faces are barely tested. No measured case had a halogen, a precursor or a large ligand, or was on Mo or a compound.", "In all 26 whole reactions that were checked against tabulated enthalpies (of metal halides, carbonyls and RuO₄), all four methods put the way from the gaseous precursor to the film too far uphill, by a mean 1.6 to 1.9 eV a molecule (47% to 57% of the mean size). Their spread doesn't show this error, and how it's shared among the steps is unknown.", "That check is of clean faces. Among spectators only two values were checked, water's binding among O on Ru and CO's barrier to burning among O on Rh (with 0.44 of a layer, against the measured 0.5), and the mean absolute error was 0.18 eV (20% of the mean size) in rev-vdW-DF2, 0.33 (37%) in r²SCAN+rVV10, 0.18 (21%) in optB88-vdW and 0.27 (30%) in RPBE. These are too few for a pass.", "A lower arrangement may exist. A fragment that is no step's reactant has seldom had such a start.", "Of 161 random states and tops on covered faces, a search twice as long from another seed found one lower by over 0.1 eV for 29 (18%), by 1.12 eV at most, and only a higher one for 25. It found one for 1 of the 2 that had none.", "In 14 random cases with no spin in the narrower cells, VASP's r²SCAN+rVV10 gave the saddles' heights over their two ends within 0.008 eV of this program's on average (1.0% of their mean size), and 0.04 eV at worst."], "search": "The learned potential PET-MAD relaxed 56 starts, and then 32 changes to the lowest. The starts brought the free molecule down onto the layer or into a hole in it, or took its poses from the clean face, so a lower form may lie behind a barrier. One more had DFT's state on the clean face, held while the spectators settled. Another learned potential relaxed the lowest again. DFT relaxed 7 of the proposed structures. The given state is from one that was taken from the path of a step.", "reaction": "Ir(acac)3(g) → Ir(acac)3*", "its_energy_eV": {"covered": {"rev-vdW-DF2": -1.68, "r²SCAN+rVV10": -2.54, "optB88-vdW": -1.82, "RPBE": 2.89, "range": "5.43 eV, 243% of their mean size (0.86 eV without RPBE)", "signs": "differ, but only by RPBE's"}, "clean": {"rev-vdW-DF2": -2.22, "r²SCAN+rVV10": -3.06, "optB88-vdW": -2.22, "RPBE": 1.53}}, "rise_from_the_clean_face_eV": {"rev-vdW-DF2": 0.54, "r²SCAN+rVV10": 0.52, "optB88-vdW": 0.4, "RPBE": 1.36, "range": "0.96 eV, 136% of their mean size (0.14 eV without RPBE)", "signs": "agree"}, "in_rev-vdW-DF2": {"bonded": "C to 1 Ir (×4); O to 1 Ir (×2)", "bonded_on_the_clean_face": "C to 1 Ir (×4); O to 1 Ir (×2)", "bonds_to_the_slab_Å": {"C8–Ir(s)": [2.15], "C10–Ir(s)": [2.16], "O15–Ir(s)": [2.16], "C36–Ir(s)": [2.19], "C38–Ir(s)": [2.17], "O43–Ir(s)": [2.11]}, "own_bonds_Å": {"C2–C6": 1.5, "Ir1–O7": 2.02, "C6–O7": 1.27, "C6–C8": 1.45, "C8–C10": 1.51, "C10–C11": 1.52, "Ir1–O15": 2.08, "C10–O15": 1.44, "C16–C20": 1.51, "Ir1–O21": 2.01, "C20–O21": 1.29, "C20–C22": 1.4, "C22–C24": 1.4, "C24–C25": 1.51, "Ir1–O29": 2.02, "C24–O29": 1.28, "C30–C34": 1.5, "Ir1–O35": 2.0, "C34–O35": 1.27, "C34–C36": 1.45, "C36–C38": 1.51, "C38–C39": 1.52, "Ir1–O43": 2.08, "C38–O43": 1.45}, "bader_charge_e": -0.52, "bader_charges_e": {"Ir1": 1.55, "C2": -0.01, "C6": 0.77, "O7": -1.07, "C8": -0.12, "C10": 0.37, "C11": 0.03, "O15": -0.93, "C16": 0.02, "C20": 0.73, "O21": -1.05, "C22": -0.05, "C24": 0.73, "C25": 0.02, "O29": -1.05, "C30": 0.01, "C34": 0.77, "O35": -1.06, "C36": -0.11, "C38": 0.35, "C39": 0.03, "O43": -0.94}, "work_function_eV": {"the_layer_alone": 4.45, "with_it": 3.44}, "wavenumbers_cm-1": "30 47 52 61 73 82 86 92 100 105 124 140 158 172 175 182 194 206 216 219 225 229 235 252 258 272 279 280 285 291 310 315 330 342 393 409 428 444 459 463 481 487 520 530 536 598 609 628 633 636 652 686 695 697 759 764 770 838 841 921 927 934 942 953 967 981 994 1002 1003 1006 1014 1016 1017 1018 1032 1052 1093 1121 1136 1182 1188 1192 1263 1318 1331 1333 1336 1341 1348 1350 1351 1390 1394 1400 1402 1402 1404 1412 1419 1419 1421 1424 1428 1454 1484 1507 1518 1527 2633 2824 2896 2926 2933 2945 2948 2950 2961 2991 3001 3003 3004 3006 3023 3026 3031 3049 3052 3107 3174", "to_the_nearest_spectators_Å": ["H3–O(l) 2.20", "H13–O(l) 2.22"], "structure_Å": "Ir1 0.00 0.00 3.37; C2 -0.93 4.19 3.24; H3 -1.86 4.39 2.69; H4 -0.23 5.00 3.02; H5 -1.17 4.18 4.31; C6 -0.35 2.86 2.86; O7 -0.81 1.85 3.48; C8 0.73 2.81 1.89; H9 1.16 3.85 1.87; C10 1.91 1.87 1.95; C11 2.88 2.34 3.03; H12 2.38 2.33 4.01; H13 3.78 1.73 3.07; H14 3.19 3.37 2.79; O15 1.50 0.49 2.03; C16 2.28 0.84 6.89; H17 2.01 0.97 7.94; H18 3.03 0.04 6.82; H19 2.76 1.77 6.52; C20 1.10 0.50 6.03; O21 1.35 0.53 4.77; C22 -0.13 0.18 6.63; H23 -0.18 0.26 7.72; C24 -1.30 -0.23 5.98; C25 -2.55 -0.50 6.77; H26 -3.34 0.21 6.46; H27 -2.93 -1.51 6.54; H28 -2.39 -0.41 7.85; O29 -1.44 -0.43 4.72; C30 1.39 -4.03 3.15; H31 2.45 -3.75 3.19; H32 1.09 -4.43 4.14; H33 1.26 -4.82 2.39; C34 0.54 -2.83 2.86; O35 0.90 -1.78 3.48; C36 -0.64 -2.96 2.02; H37 -0.98 -4.02 2.07; C38 -1.83 -2.04 1.99; C39 -2.91 -2.34 3.02; H40 -2.49 -2.33 4.04; H41 -3.72 -1.61 2.95; H42 -3.34 -3.33 2.82; O43 -1.43 -0.65 2.00; Ir(s) 0.01 2.28 -0.06; Ir(s) 2.74 2.16 -0.02; Ir(s) 1.42 -0.18 -0.02; Ir(s) 0.11 -2.62 -0.01; Ir(s) -2.61 -2.49 0.02; Ir(s) -1.31 -0.15 -0.05; O(l) -3.97 4.37 2.09; O(l) 4.28 -0.17 2.04"}, "run_times": ["a search for a fragment's layers with the learned potential PET-MAD (276 atoms): 7,503 s on 16 vCPUs (AMD EPYC).", "anneals by molecular dynamics, and relaxations with a learned potential, and not DFT (178 atoms): 108 s on one shared H100.", "relaxations with a learned potential, and not DFT, 2 runs (178 to 221 atoms): 2 to 4 s each on one shared H100.", "rev-vdW-DF2 relaxation of a slab in our DFT code, 11 runs (178 to 221 atoms): 432 to 4,609 s each on 16 vCPUs (AMD EPYC, Intel Xeon).", "a run of our DFT code that needed more memory, 2 runs (178 atoms): 257 to 323 s each on 16 vCPUs (AMD EPYC).", "rev-vdW-DF2 single point on a slab in our DFT code, with a search for lower electronic states, 2 runs (178 to 221 atoms): 998 to 3,565 s each on 32 vCPUs (AMD EPYC, Intel Xeon).", "a search for a fragment's poses with the learned potential PET-MAD (193 atoms): 1,381 s on 16 vCPUs (AMD EPYC).", "a search for a fragment's poses among spectators with the learned potential PET-MAD (221 atoms): 1,370 s on 16 vCPUs (AMD EPYC).", "a search for spectators' places around a held fragment with the learned potential PET-MAD (221 atoms): 241 s on 16 vCPUs (AMD EPYC).", "a run of our DFT code that needed more memory (178 atoms): 915 s on 32 vCPUs (AMD EPYC).", "rev-vdW-DF2 single point on a slab in our DFT code, with a search for lower electronic states (178 atoms): 2,305 s on 60 vCPUs (Intel Xeon).", "r²SCAN+rVV10 single point on a slab in our DFT code, with a search for lower electronic states (178 atoms): 2,286 s on 16 vCPUs (Intel Xeon).", "optB88-vdW single point on a slab in our DFT code, with a search for lower electronic states (178 atoms): 434 s on 16 vCPUs (Intel Xeon).", "RPBE single point on a slab in our DFT code, with a search for lower electronic states (178 atoms): 255 s on 16 vCPUs (AMD EPYC).", "rev-vdW-DF2 single point on a slab in our DFT code, with a search for lower electronic states (178 atoms): 138 s on 16 vCPUs (AMD EPYC).", "rev-vdW-DF2 force constants of an adsorbate by finite differences in our DFT code, 8 runs (221 atoms): 2,298 to 6,532 s each on 16 vCPUs (AMD EPYC, Intel Xeon).", "r²SCAN+rVV10 single point on a slab in our DFT code, with a search for lower electronic states (221 atoms): 569 s on 32 vCPUs (AMD EPYC).", "optB88-vdW single point on a slab in our DFT code, with a search for lower electronic states (221 atoms): 472 s on 32 vCPUs (Intel Xeon).", "RPBE single point on a slab in our DFT code, with a search for lower electronic states (221 atoms): 122 s on 32 vCPUs (AMD EPYC)."]}